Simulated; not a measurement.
{"formula": "BaCaAg2Bi2", "space_group": "P-3m1", "property": "optical response and colour of a metal", "method": {"name": "r²SCAN+rVV10", "program": "dft", "known_error": "In our tests on 21 metals, its reflectance near 633 nm missed the measured one by 4 percentage points in the median, but by 19 to 28 in copper, TiN and AuAl₂, and in an earlier test by 38 in VN."}, "notes": ["The spectrum is that of independent particles, without local fields or spin–orbit coupling. The free electrons' damping isn't calculated, but taken as 0.1 eV. The transitions between bands are smeared by 0.1 eV, and their lifetimes, which would smooth peaks and dips, are left out.", "A reflectance is a flat surface's at normal incidence, and the colour is that of its mirror reflection in daylight. They and ε are means over polarisations. The film is free-standing and has that mean ε, and the sunlight is AM1.5G. The sphere is far smaller than the wavelength, and a value for a range is a mean over photon energy.", "r²SCAN+rVV10 puts the filled d bands of Ag too high, so any transitions from them begin too low, in a true metal by some tenths of an eV."], "caution": "Some of these results are doubtful; see the notes after them.", "structure": {"cell": {"a": 4.893, "c": 8.452}, "sites": [["Ba", "1a", 0, 0, 0], ["Ca", "1b", 0, 0, 0.5], ["Ag", "2d", "1/3", "2/3", 0.316], ["Bi", "2d", "1/3", "2/3", 0.736]], "relaxed_in": "r²SCAN+rVV10", "starting_structure": "a calculated one from the Alexandria database"}, "values": {"unscreened_plasma_energy_of_free_electrons_eV": null, "polarisation_of_plasmon_and_onset": "none, as they are those of the mean ε", "lowest_plasmon_eV": null, "interband_onset_eV": null, "reflectance_percent": {"450 nm": 49, "550 nm": 52, "633 nm": 49, "650 nm": 48}, "permittivity_at_633_nm": {"ε1": 18, "ε2": 19}, "interband_ε2": {"0.5 eV": 4.3, "0.75 eV": 4.7, "1 eV": 5.7, "1.25 eV": 7.7, "1.5 eV": 12, "2 eV": 21, "3 eV": 15, "5 eV": 6.4}, "colour_CIELAB": {"L*": 77, "a*": -1, "b*": 1, "C*": 1}, "sunlight_absorbed_by_an_opaque_piece_percent": 54, "daylight_through_a_10_nm_film_percent": 20, "width_of_hyperbolic_range_eV": 0.0, "absorption_of_a_small_sphere_in_water_um2_per_um3": {"400 to 700 nm": 11, "700 to 1350 nm": 2.2}, "mean_interband_ε2_from_800_to_2500_nm": 6.9}, "ground_state": {"method": "r²SCAN+rVV10", "program": "dft", "energy_above_hull_meV_per_atom": 2, "magnetic_order": "none"}, "notes_on_the_results": {"notes": ["In this method it is a semimetal, whose few free carriers depend on how the Fermi level is smeared. Their plasma energy comes out about 0.5 eV (0.6 across c and 0.3 along c), which is too rough to count as a value, and the plasmon gets none either.", "Up to 8 eV, the mean ε₂ of the transitions between bands has a local peak of 24 at 2.2 eV. It is already over 1 at 0.3 eV, the lowest energy that is looked at, so no onset is given.", "The absorption of a small sphere of it in water has no strong, clear peak between 0.5 and 5 eV, but rises to 71 μm² per μm³ by 5 eV. The sphere's plasmon needs ε₁ near −3.5 and a small ε₂.", "From 4.64 eV to 5.25 eV, ε₁ is negative for one polarisation and positive for another, and that is the widest of several such stretches. But to count as hyperbolic it has to be larger in size than ε₂ in both, and no such range is 0.05 eV wide. Within that stretch it comes nearest at 4.96 eV, where ε is −2.7 + 7.0i across c and 1.3 + 5.3i along c.", "The remaining notes are on the crystal's structure and ground state.", "The ground state's bands, in r²SCAN+rVV10, touch or overlap only slightly, and that functional can close a real gap.", "Spin–orbit coupling takes the ground state's density of states at the Fermi level from 0.02 to 0.04 per eV per atom."]}, "run_times": {"this_property": ["r²SCAN+rVV10 single point with independent-particle optics (6 atoms, 375 k-points, 102 bands, k·p interpolation between the k-points): 44 s on 4 vCPUs (AMD EPYC)."]}}